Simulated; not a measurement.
{"formula": "LaPd2Al5", "space_group": "Immm", "property": "optical response and colour of a metal", "method": {"name": "r²SCAN", "program": "dft", "known_error": "In our tests on 21 metals, its reflectance near 633 nm missed the measured one by 4 percentage points in the median, but by 19 to 28 in copper, TiN and AuAl₂, and in an earlier test by 38 in VN."}, "notes": ["The spectrum is that of independent particles, without local fields or spin–orbit coupling. The free electrons' damping isn't calculated, but taken as 0.1 eV. The transitions between bands are smeared by 0.1 eV, and their lifetimes, which would smooth peaks and dips, are left out.", "A reflectance is a flat surface's at normal incidence, and the colour is that of its mirror reflection in daylight. They and ε are means over polarisations. The film is free-standing and has that mean ε, and the sunlight is AM1.5G. The sphere is far smaller than the wavelength, and a value for a range is a mean over photon energy.", "r²SCAN misplaces the f levels of La, so the transitions from or to them are unreliable.", "The lowest plasmon is taken as the first energy at which ε₁ rises through zero with an ε₂ under 2, or under 5 if that zero is sharp. The strongest peak of energy loss can lie far higher. Over 8 eV ε₁ often grazes zero, so the plasmon can be many eV wide, and another zero could have counted. Its energy hasn't been tested against measurement."], "values": {"unscreened_plasma_energy_of_free_electrons_eV": 5.08, "least_unscreened_plasma_energy_over_polarisations_eV": 4.49, "polarisation_of_plasmon_and_onset": "along c", "lowest_plasmon_eV": 14.0, "interband_onset_eV": null, "reflectance_percent": {"450 nm": 58, "550 nm": 59, "633 nm": 56, "650 nm": 55}, "permittivity_at_633_nm": {"ε1": 2.5, "ε2": 25}, "interband_ε2": {"0.5 eV": 38, "0.75 eV": 36, "1 eV": 24, "1.25 eV": 20, "1.5 eV": 19, "2 eV": 25, "3 eV": 14, "5 eV": 7.0}, "colour_CIELAB": {"L*": 81, "a*": -2, "b*": 1, "C*": 2}, "sunlight_absorbed_by_an_opaque_piece_percent": 40, "daylight_through_a_10_nm_film_percent": 18, "width_of_hyperbolic_range_eV": 0.0, "absorption_of_a_small_sphere_in_water_um2_per_um3": {"400 to 700 nm": 14, "700 to 1350 nm": 6.0}, "mean_interband_ε2_from_800_to_2500_nm": 27}, "structure": {"cell": {"a": 4.135, "b": 7.241, "c": 9.926}, "sites": [["La", "2a", 0, 0, 0], ["Pd", "4j", 0.5, 0, 0.2595], ["Al", "2d", 0.5, 0, 0.5], ["Al", "8l", 0, 0.1882, 0.3495]], "relaxed_in": "r²SCAN", "starting_structure": "a calculated one, made by putting other elements into a structure from the Materials Project or the Crystallography Open Database and relaxing it with the learned potential PET-OMat"}, "ground_state": {"method": "r²SCAN", "program": "dft", "energy_above_hull_meV_per_atom": 0, "magnetic_order": "none"}, "notes_on_the_results": {"notes": ["The free electrons' plasma energy is 5.08 eV (5.3 along a, 4.5 along b and 5.4 along c). The plasmon is given for light polarised along c, where the crystal conducts best. That polarisation's ε₁ first rises through zero at 1.43 eV, but with an ε₂ of 17 that is too damped to count as a plasmon. The lowest zero that is sharp, or has little loss, is the plasmon at 14.00 eV.", "Up to 8 eV, the mean ε₂ of the transitions between bands has a local peak of 25 at 2.0 eV. For light polarised along c, the ε₂ of the transitions between bands is already over 1 at 0.3 eV, the lowest energy that is looked at, so no onset is given. A clear window, in which it stays under 1 just above the plasmon, is looked for only where the plasmon lies under 5 eV.", "At 633 nm, depending on the polarisation, it reflects 54% along a, 56% along b and 57% along c, a contrast of 4 points by the unrounded values.", "The absorption of a small sphere of it in water has no strong, clear peak between 0.5 and 5 eV, but rises to 73 μm² per μm³ by 5 eV. The sphere's plasmon needs ε₁ near −3.5 and a small ε₂.", "From 0.97 eV to 1.67 eV, ε₁ is negative for one polarisation and positive for another, and that is the widest of several such stretches. But to count as hyperbolic it has to be larger in size than ε₂ in both, and no such range is 0.05 eV wide. Within that stretch it comes nearest at 1.41 eV, where ε is −5.3 + 17i along a, 6.6 + 22i along b and −0.96 + 17i along c."]}, "run_times": {"this_property": ["r²SCAN single point with independent-particle optics (8 atoms, 432 k-points, 66 empty bands, k·p interpolation between the k-points): 9.0 min on 4 vCPUs (AMD EPYC)."]}}